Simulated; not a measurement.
{"formula": "EuFe4Al8", "space_group": "I4/mmm", "property": "plasma frequency and Fermi velocity", "method": {"name": "r²SCAN", "program": "The DFT code and BoltzTraP2 26.3.1", "known_error": "In our tests on 28 metals, its plasma frequencies missed the measured ones by 13% in the median and were mostly too high, most of all in the magnets Fe and FeSn, at 1.7 and 2.6 times the measured."}, "notes": ["BoltzTraP2 interpolated the bands from 714 irreducible k-points. The sums over the Fermi surface are at 300 K, without spin–orbit coupling. The plasma frequency is Drude's, unscreened. All electrons are taken to have one mean free path λ, which isn't calculated. Correlations that make electrons heavier are left out.", "These are the figures of the magnetic order that is given, and can change much with that order.", "The remaining notes are on the crystal's structure and ground state.", "r²SCAN puts Eu's filled 4f levels too high, which narrows the gap of a compound of divalent Eu or closes it, and its volume can be 5% too small. It also binds trivalent Eu too weakly, by about 0.6 eV for each Eu atom beyond its usual error, in our test against measurement.", "r²SCAN can give a metal moments that are too large, or that the real one lacks, and can choose the wrong order."], "structure": {"cell": {"a": 8.8, "c": 5.015}, "sites": [["Eu", "2a", 0, 0, 0], ["Fe", "8f", 0.25, 0.25, 0.25], ["Al", "8i", 0.3421, 0, 0], ["Al", "8j", 0.2747, 0.5, 0]], "relaxed_in": "r²SCAN", "starting_structure": "a calculated one from the Materials Project"}, "values": {"plasma_frequency_eV": 3.69, "rms_fermi_velocity_1e5_m_per_s": 3.69, "resistivity_times_mean_free_path_1e-16_ohm_m2": 16.1, "lowest_plasma_frequency_eV": 2.98, "highest_plasma_frequency_eV": 3.99, "resistivity_times_mean_free_path_along_best_axis_1e-16_ohm_m2": 14.0, "resistivity_times_mean_free_path_along_worst_axis_1e-16_ohm_m2": 23.2, "spin_polarisation_of_current_percent": 27}, "ground_state": {"method": "r²SCAN", "program": "dft", "energy_above_hull_meV_per_atom": 0, "magnetic_order": "ferrimagnetic"}, "notes_on_the_results": {"notes": ["The plasma frequency is 3.99 eV in the ab plane and 2.98 along c, with a root mean square of 3.69.", "The resistivity times λ is 14.0 × 10⁻¹⁶ Ω m² in the ab plane and 23.2 along c, with a harmonic mean of 16.1.", "The mean plasma frequency is 2.94 eV for the majority spin and 2.22 eV for the minority spin, which add in squares. In these sums the two spins have 0.14 and 0.43 states per eV and atom, with root-mean-square velocities of 5.93 and 2.57 × 10⁵ m/s. With one relaxation time, the current's spin polarisation is 27%, in favour of the majority spin."]}, "run_times": {"this_property": ["r²SCAN single point with band energies, 8 runs (13 atoms, 500 k-points, spin-polarised): from 13 s (bands at 51 k-points) to 31 s (bands at 320 k-points) on 16 vCPUs (AMD EPYC), summing to 3.1 min.", "BoltzTraP2, band interpolation and Boltzmann transport, 4 runs (13 atoms): from 10 s (18 bands, 51 irreducible k-points) to 17 s (19 bands, 265 irreducible k-points) on 4 vCPUs (Intel Xeon), summing to 57 s.", "Together these used 53 vCPU-minutes."]}}